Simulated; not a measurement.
{"formula": "Mn2IrS6", "space_group": "P-1", "property": "band gap and magnetic moments under pressure", "method": {"name": "r²SCAN+rVV10, from cells of slightly less and more volume with the shape and atoms relaxed, at 0 K", "program": "dft", "known_error": "In our tests of r²SCAN on nine mostly stiff crystals without moments, the gap's dE/d ln V was on average 1.0 eV from the measured one and its dE/dP 7 meV per GPa, though a soft crystal's error per GPa can be many times that, and those tests say nothing of a magnet's slopes."}, "notes": ["Its molecules, chains or layers are only weakly bound to one another, so the modulus, and any slope per GPa, is rough.", "The slopes leave out spin–orbit coupling, which can change them.", "The remaining notes are on the crystal's structure and ground state.", "r²SCAN+rVV10 can choose the wrong magnetic order, or give one to a crystal that really has none."], "caution": "Some of these results are doubtful; see the notes after them.", "values": {"gap_slope_with_pressure_meV_per_GPa": -0.5, "gap_slope_with_log_volume_eV": 0.02, "least_direct_gap_slope_with_log_volume_eV": 0.02, "log_moment_slope_with_log_volume": 0.24, "hydrostatic_bulk_modulus_GPa": 31.9}, "structure": {"cell": {"a": 6.533, "b": 7.678, "c": 7.791, "alpha": 97.86, "beta": 102.36, "gamma": 115.08}, "sites": [["Mn", "2i", 0.234, 0.1549, 0.1531], ["Mn", "2i", 0.2485, 0.8302, 0.8364], ["Ir", "2i", 0.2822, 0.4987, 0.4991], ["S", "2i", 0.116, 0.7234, 0.5156], ["S", "2i", 0.1269, 0.4064, 0.1723], ["S", "2i", 0.1281, 0.0759, 0.8365], ["S", "2i", 0.3597, 0.2288, 0.4737], ["S", "2i", 0.378, 0.9244, 0.1532], ["S", "2i", 0.391, 0.5975, 0.8235]], "relaxed_in": "r²SCAN+rVV10", "starting_structure": "a calculated one from the Alexandria database"}, "ground_state": {"method": "r²SCAN+rVV10", "program": "dft", "energy_above_hull_meV_per_atom": 64, "band_gap_eV": 0.22, "band_gap_with_spin_orbit_eV": 0.18, "magnetic_order": "antiferromagnetic"}, "notes_on_the_results": {"notes": ["With 1% less and more volume (steps of 0.01 in ln V), and the shape and atoms relaxed, in the same magnetic order, the pressure changes by +0.34 and −0.30 GPa, which is a bulk modulus of 31.9 GPa. Each 1% of volume changes a by 0.11%, b by 0.46% and c by 0.50%, and the angles too.", "The r²SCAN+rVV10 gap changes by 0 meV when squeezed and by 0 meV when stretched, so dE/d ln V is 0.02 eV and dE/dP is −0.5 meV per GPa.", "The gap stays direct, so the least direct gap has nearly the same slope.", "The integral of the spin density's size, which is 0.80 μB per atom, changes by −0.24% when squeezed and by +0.24% when stretched, so d ln m/d ln V is 0.24.", "A slope of under 1 eV in the volume is within the method's error, so even its sign is unsure.", "The remaining notes are on the crystal's structure and ground state.", "The crystal's relaxation began in space group C2/m with 9 atoms in the primitive cell, and didn't keep that symmetry.", "Against the structure on which the magnetic orders were first compared, the lowest one's relaxation shifts atoms by up to 0.22 Å.", "The ground state's band edges weren't searched for again with spin–orbit coupling, so its gap with that may be too wide.", "Calculated moments can open a gap as narrow as this crystal's in one that is really a metal, as r²SCAN's do in TaSe₂, though a real gap may also be wider."]}, "run_times": {"this_property": ["r²SCAN+rVV10 relaxation in a fixed cell, 11 runs (36 atoms, 72 k-points, spin-polarised): from 42 s (1 step) to 4.8 min (6 steps) on 16 vCPUs, summing to 18 min.", "r²SCAN+rVV10 single point with band energies, 3 runs (36 atoms, 72 k-points, bands at 144 k-points, spin-polarised): 2.2 to 2.5 min each on 16 vCPUs (AMD EPYC), summing to 7.1 min.", "Together these used 6.8 vCPU-hours."]}}